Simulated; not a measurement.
{"formula": "LaMg2Ag2", "space_group": "I4/mmm", "property": "plasma frequency and Fermi velocity", "method": {"name": "r²SCAN", "program": "The DFT code and BoltzTraP2 26.3.1", "known_error": "In our tests on 28 metals, its plasma frequencies missed the measured ones by 13% in the median and were mostly too high, most of all in the magnets Fe and FeSn, at 1.7 and 2.6 times the measured."}, "notes": ["BoltzTraP2 interpolated the bands from 161 irreducible k-points. The sums over the Fermi surface are at 300 K, without spin–orbit coupling. The plasma frequency is Drude's, unscreened. All electrons are taken to have one mean free path λ, which isn't calculated. Correlations that make electrons heavier are left out."], "values": {"plasma_frequency_eV": 5.18, "rms_fermi_velocity_1e5_m_per_s": 5.82, "resistivity_times_mean_free_path_1e-16_ohm_m2": 11.2, "lowest_plasma_frequency_eV": 5.06, "highest_plasma_frequency_eV": 5.24, "resistivity_times_mean_free_path_along_best_axis_1e-16_ohm_m2": 10.8, "resistivity_times_mean_free_path_along_worst_axis_1e-16_ohm_m2": 12.0}, "structure": {"cell": {"a": 4.317, "c": 12.821}, "sites": [["La", "2a", 0, 0, 0], ["Mg", "4d", 0, 0.5, 0.25], ["Ag", "4e", 0, 0, 0.3916]], "relaxed_in": "r²SCAN", "starting_structure": "a calculated one from the Open Quantum Materials Database"}, "ground_state": {"method": "r²SCAN", "program": "dft", "energy_above_hull_meV_per_atom": 19, "magnetic_order": "none"}, "notes_on_the_results": {"notes": ["The plasma frequency is 5.24 eV in the ab plane and 5.06 along c, with a root mean square of 5.18. On their own k-mesh, these sums have 0.72 states per eV and atom at the Fermi level.", "The resistivity times λ is 10.8 × 10⁻¹⁶ Ω m² in the ab plane and 12.0 along c, with a harmonic mean of 11.2."]}, "run_times": {"this_property": ["r²SCAN single point with band energies, 3 runs (5 atoms, 400 k-points): from 12 s (bands at 87 k-points) to 23 s (bands at 320 k-points) on 4 vCPUs (AMD EPYC), summing to 53 s.", "BoltzTraP2, band interpolation and Boltzmann transport, 2 runs (5 atoms, 5 bands): 10 s (87 irreducible k-points) and 10 s (161 irreducible k-points) on 4 vCPUs (AMD EPYC).", "Together these used 4.9 vCPU-minutes."]}}